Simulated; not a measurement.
{"formula": "C14H15Cl2HgN3", "space_group": "P-1", "property": "relaxed structure and formation energy", "method": {"name": "r²SCAN+rVV10", "program": "dft", "known_error": "On molecular and organic crystals with hydrogen in our tests, none with a Hubbard U, it put 14 formation energies 0.1 eV per atom below their measured enthalpies, and made volumes 5% too small, on average. Its competing phases and elements may have used any of our builds. Put on one zero, their energies agreed within 0.13 meV per atom in nine of ten, but about one magnetic run in fifty ended in another state."}, "notes": ["The values with spin–orbit coupling rest on a further run, with no atom moved. All the others leave it out.", "The hull is built from a list of measured and predicted phases of these elements, in the same method. Most of those were relaxed by a learned potential and then loosely by DFT, which in a few left the potential's cell as it was.", "The formation energy leaves out zero-point energy, which matters with so much hydrogen.", "The cohesive energy is relative to free atoms, and not to free molecules.", "An organic compound can lie far above the hull and still keep, since its bonds change only over high barriers.", "The groups are judged by their atoms' distances, and leave out bonds to metals.", "A label such as N1 counts that element's sites, in the structure's order.", "Our list of phases has no other structure of this formula, so none was compared."], "caution": "Some of these results are doubtful; see the notes after them.", "values": {"formation_energy_eV_per_atom": -0.102, "energy_above_hull_meV_per_atom": 218, "cohesive_energy_eV_per_atom": 4.69, "band_gap_eV": 1.9, "gap_is_direct": false, "least_direct_gap_eV": 1.93, "density_g_per_cm3": 2.27, "volume_Å3_per_atom": 10.38, "magnetic_order": "none", "formation_energy_with_spin_orbit_eV_per_atom": -0.102, "band_gap_with_spin_orbit_eV": 1.9, "least_direct_gap_with_spin_orbit_eV": 1.93, "covalent_groups_of_non_metals_per_formula_unit": {"C14H15N3": 1}, "dimensions_of_bonding": 0, "is_polar": false, "nearest_neighbours_Å": {"H–C": 1.08, "N–C": 1.3, "C–C": 1.37, "N–Hg": 2.17, "Hg–Cl": 2.37, "H–Cl": 2.58}, "neighbours": {"N1": "2 C at 1.33 and 1.35 Å (122° apart) and 1 Hg at 2.17 Å", "N2": "2 C at 1.30 and 1.37 Å (121° apart) and 1 Hg at 2.81 Å", "N3": "3 C (1 at 1.35 and 2 at 1.45 Å)", "H1, H2, H3, H4, H5, H6, H7, H8, H9, H10, H11, H12, H13, H14 and H15": "1 C at 1.08 to 1.10 Å", "Hg": "2 N at 2.17 and 2.81 Å and 3 Cl (1 at 2.37, 1 at 2.72 and 1 at 2.82 Å)", "C1 and C7": "1 H at 1.08 to 1.10 Å, 1 N at 1.30 to 1.33 Å and 1 C at 1.38 to 1.42 Å (N–C–C 121 to 124°)", "C2, C3, C5, C8, C9, C11 and C14": "1 H at 1.08 to 1.09 Å and 2 C at 1.37 to 1.43 Å (C–C–C 118 to 122°)", "C4": "2 N at 1.35 and 1.37 Å and 1 C at 1.40 Å", "C6 and C13": "3 H at 1.08 to 1.10 Å and 1 N at 1.45 Å", "C10": "3 C (2 at 1.41 and 1 at 1.42 Å)", "C12": "1 N at 1.35 Å and 2 C at 1.42 and 1.43 Å", "Cl1": "1 Hg at 2.37 Å", "Cl2": "2 H at 2.58 and 2.60 Å (bonded to other atoms) and 2 Hg at 2.72 and 2.82 Å (Hg–Cl–Hg 86°)"}, "shortest_distances_of_other_pairs_Å": {"Hg–C": 2.96, "Hg–Hg": 3.79}, "lowest_mixture_of_other_formulas": [{"formula": "C", "share_of_atoms": 0.371}, {"formula": "NH4Cl", "space_group": "P-43m", "share_of_atoms": 0.343, "formation_energy_eV_per_atom": -0.706, "structure_is_from": "the Materials Project"}, {"formula": "CH4", "space_group": "I-43m", "share_of_atoms": 0.143, "formation_energy_eV_per_atom": -0.258, "structure_is_from": "the Materials Project"}, {"formula": "NH3", "space_group": "P2_13", "share_of_atoms": 0.114, "formation_energy_eV_per_atom": -0.365, "structure_is_from": "the Materials Project"}, {"formula": "Hg", "share_of_atoms": 0.029}], "energy_above_that_mixture_meV_per_atom": 218}, "structure": {"cell": {"a": 8.537, "b": 8.915, "c": 10.137, "alpha": 74.15, "beta": 80.11, "gamma": 81.14}, "sites": [["N", "2i", 0.0855, 0.1993, 0.4102], ["N", "2i", 0.2388, 0.012, 0.5485], ["N", "2i", 0.3855, 0.3526, 0.9344], ["H", "2i", 0.0211, 0.7476, 0.9029], ["H", "2i", 0.0548, 0.622, 0.7036], ["H", "2i", 0.1465, -0.0055, 0.1171], ["H", "2i", 0.1501, 0.4502, 0.9893], ["H", "2i", 0.2396, 0.5256, 0.8172], ["H", "2i", 0.275, 0.8716, 0.3283], ["H", "2i", 0.2642, 0.9933, 0.809], ["H", "2i", 0.2977, 0.5808, 0.955], ["H", "2i", 0.2968, 0.4452, 0.1691], ["H", "2i", 0.4052, 0.8359, 0.4895], ["H", "2i", 0.3836, 0.8855, 0.0229], ["H", "2i", 0.389, 0.3686, 0.7253], ["H", "2i", 0.4179, 0.3374, 0.3792], ["H", "2i", 0.4199, 0.6761, 0.2193], ["H", "2i", 0.4462, 0.1773, 0.8244], ["Hg", "2i", 0.0538, 0.2879, 0.5931], ["C", "2i", 0.0173, 0.267, 0.2964], ["C", "2i", 0.0374, 0.1975, 0.1876], ["C", "2i", 0.1323, 0.0539, 0.1992], ["C", "2i", 0.1805, 0.0613, 0.4241], ["C", "2i", 0.2041, 0.985, 0.3169], ["C", "2i", 0.2613, 0.4846, 0.9242], ["C", "2i", 0.3512, 0.8951, 0.5707], ["C", "2i", 0.3606, 0.8978, 0.8147], ["C", "2i", 0.3923, 0.3496, 0.1721], ["C", "2i", 0.4146, 0.8367, 0.6981], ["C", "2i", 0.4274, 0.8371, 0.9348], ["C", "2i", 0.4474, 0.2897, 0.0541], ["C", "2i", 0.4543, 0.3021, 0.8099], ["C", "2i", 0.4607, 0.2878, 0.2911], ["Cl", "2i", -0.0003, 0.2855, 0.8306], ["Cl", "2i", 0.2299, 0.5353, 0.4947]], "relaxed_in": "r²SCAN+rVV10", "before_relaxation": {"source": "a measured one from the Crystallography Open Database", "space_group": "P-1", "cell": {"a": 8.947, "b": 9.085, "c": 10.202, "alpha": 73.6, "beta": 79.81, "gamma": 79.62}, "sites": [["N", "2i", 0.0817, 0.1988, 0.4132], ["N", "2i", 0.2356, 0.0164, 0.5504], ["N", "2i", 0.391, 0.3483, 0.9404], ["H", "2i", 0.0126, 0.7579, 0.885], ["H", "2i", 0.0473, 0.6372, 0.7093], ["H", "2i", 0.1528, 0.013, 0.1299], ["H", "2i", 0.1704, 0.4361, 0.9735], ["H", "2i", 0.2544, 0.5203, 0.8308], ["H", "2i", 0.2641, 0.8967, 0.3268], ["H", "2i", 0.2761, 0.9785, 0.8105], ["H", "2i", 0.283, 0.5526, 0.9667], ["H", "2i", 0.3198, 0.4226, 0.1747], ["H", "2i", 0.3847, 0.8553, 0.4989], ["H", "2i", 0.3871, 0.8774, 0.0072], ["H", "2i", 0.388, 0.3489, 0.7462], ["H", "2i", 0.4304, 0.3171, 0.3712], ["H", "2i", 0.4461, 0.6677, 0.2165], ["H", "2i", 0.4622, 0.1904, 0.8344], ["Hg", "2i", 0.0507, 0.2901, 0.5929], ["C", "2i", 0.0144, 0.2676, 0.2981], ["C", "2i", 0.0369, 0.1973, 0.1926], ["C", "2i", 0.1337, 0.0597, 0.2026], ["C", "2i", 0.1761, 0.0656, 0.4248], ["C", "2i", 0.2015, 0.9915, 0.3185], ["C", "2i", 0.2638, 0.4752, 0.927], ["C", "2i", 0.3453, 0.9021, 0.5702], ["C", "2i", 0.3575, 0.8986, 0.8127], ["C", "2i", 0.4005, 0.3419, 0.177], ["C", "2i", 0.4084, 0.845, 0.6964], ["C", "2i", 0.4236, 0.8374, 0.9313], ["C", "2i", 0.453, 0.2861, 0.0598], ["C", "2i", 0.454, 0.301, 0.816], ["C", "2i", 0.4672, 0.2785, 0.2946], ["Cl", "2i", 0.0013, 0.2687, 0.8306], ["Cl", "2i", 0.2155, 0.5226, 0.4919]]}}, "measured": ["Measured at 298 K: a = 8.947 Å, b = 9.085 Å, c = 10.202 Å, α = 73.60°, β = 79.81° and γ = 79.62° (Acta Crystallographica E, 2007; COD 2214584). The relaxed volume is 6.3% smaller. In the measured cell, the relaxed fractional coordinates put every atom but H within 0.20 Å of its measured place, and every H within 0.30 Å. A measured place of H is often rough, above all where it was found with X-rays, which hardly see H and put it too near the atom that it is bonded to."], "notes_on_the_results": {"notes": ["DFT reaches this structure both by itself and after a learned potential has taken the relaxation's first steps. No distortion of lower symmetry was looked for, except any that an order of spins or orbitals brings, so the crystal may be unstable against one.", "Its volume ends 6% smaller than in the measured structure from which it began. The calculation leaves out thermal and zero-point expansion.", "Through its 2 N and 3 Cl, Hg shares an edge with 1 Hg. That count leaves out C.", "The strongest bonds, judged by their lengths, form separate Hg₂C₂₈N₆H₃₀Cl₄ groups, and the shortest contact between those is H–H at 2.05 Å. Between atoms other than H it is C–C at 3.24 Å.", "The formation energy is relative to N₂ molecules, H₂ molecules, solid Hg, graphite and Cl₂ molecules.", "No moments survive from a start with parallel spins.", "The band gap is indirect, from the zone-boundary point k = (0, 0, 0.5) to Γ. The least direct gap lies at a point near k = (0.07, 0, 0.28). Here k is in the reciprocal axes of the conventional cell.", "In our tests on crystals of molecules, so narrow a gap in r²SCAN+rVV10 was typically 25 to 40% narrower than HSE06's, which may itself be too narrow."]}, "run_times": {"relaxation_and_ground_state": ["The learned potential PET-MAD, first guess at the structure, which DFT may not use (70 atoms): 48 s on 4 vCPUs (AMD EPYC).", "r²SCAN+rVV10 single point, 3 runs (70 atoms): from 12 s (12 k-points) to 40 s (18 k-points, spin-polarised) on 16 vCPUs (Intel Xeon), summing to 79 s.", "r²SCAN+rVV10 relaxation, 4 runs (70 atoms): from 22 s (18 k-points, 2 steps) to 67 s (12 k-points, 14 steps) on 16 vCPUs (Intel Xeon), summing to 3.2 min.", "r²SCAN+rVV10 single point with band energies, 2 runs (70 atoms, 18 k-points): 24 s (bands at 69 k-points) and 26 s (bands at 29 k-points) on 16 vCPUs.", "r²SCAN+rVV10+SOC single point with band energies (70 atoms, 12 k-points, bands at 14 k-points): 22 s on 16 vCPUs (AMD EPYC).", "Together these used 95 vCPU-minutes."]}}